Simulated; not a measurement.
{"formula": "Sr4CuFe3O12", "space_group": "Im-3m", "property": "a calculation that gave no result", "of": {"calculation": "the spins' linear response", "settings": {"transition": "Curie", "functional": "r2SCAN"}}, "method": {"name": "the spins' linear response, for the crystal as relaxed in r²SCAN+U (U = 3 eV on Cu and 2.5 eV on Fe)", "program": "dft"}, "notes": ["The remaining notes are on the crystal's structure and ground state.", "r²SCAN+U can choose the wrong magnetic order, or give one to a crystal that really has none."], "caution": "The crystal's structure or ground state is in some doubt; see the notes after the results.", "structure": {"cell": {"a": 7.696}, "sites": [["Sr", "8c", 0.25, 0.25, 0.25], ["Cu", "2a", 0, 0, 0], ["Fe", "6b", 0, 0.5, 0.5], ["O", "12d", 0.25, 0, 0.5], ["O", "12e", 0.2587, 0, 0]], "relaxed_in": "r²SCAN+U (U = 3 eV on Cu and 2.5 eV on Fe)", "starting_structure": "a calculated one from the Alexandria database"}, "ground_state": {"method": "r²SCAN+U", "program": "dft", "energy_above_hull_meV_per_atom": 41, "magnetic_order": "ferrimagnetic"}, "notes_on_the_results": {"notes": ["The calculation in r²SCAN gave no ordering temperature. The response leaves out the U with which the crystal was relaxed. The response couldn't be completed, as happens where a moment dies on the finer mesh or the state is unstable, so there are no values.", "The remaining notes are on the crystal's structure and ground state.", "The crystal comes out as a metal with its U, which suits insulators: a U favours moments, and an order of charges or orbitals that would open a gap can be missed."]}, "run_times": {"this_calculation": ["r²SCAN single point (20 atoms, 4×4×4 k-mesh, spin-polarised, light settings): 21 s on 4 vCPUs (AMD EPYC).", "r²SCAN single point with exchange couplings, stopped by an error (20 atoms, 8×8×8 k-mesh, spin-polarised): 7.1 min on 16 vCPUs (AMD EPYC).", "Together these used 1.9 vCPU-hours."]}}